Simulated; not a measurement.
{"formula": "C12H8CoN8", "space_group": "P-1", "property": "refractive index and optical absorption", "method": {"name": "r²SCAN+rVV10 by independent particles, moved to HSE06's gap, without excitons, local fields, phonons or spin–orbit coupling", "program": "dft", "known_error": "We have no test on magnets, and in our tests on 54 other crystals with direct gaps over 1.2 eV, it missed the refractive index measured below the gap by 3% on average."}, "notes": ["HSE06 can open a false gap in a magnetic chalcogenide, pnictide or intermetallic compound of V, Cr, Fe, Co or Ni that is really a metal, or make a real gap far too wide: in one of our tests three times the measured one.", "The onsets share the error of HSE06's gap. In our tests on 44 magnetic insulators of 3d metals, HSE06 missed the measured gap, mostly an edge of absorption, by 0.7 eV on average, and was usually too wide.", "The remaining notes are on the crystal's structure and ground state.", "r²SCAN makes azides too stable beside N₂. So an azide can seem stable though the real one would release energy by giving off N₂.", "Without a U, the gap in r²SCAN+rVV10 of a compound with moments on an open d shell can be several times too narrow.", "r²SCAN+rVV10 can choose the wrong magnetic order, or give one to a crystal that really has none."], "caution": "Some of these results are doubtful; see the notes after them.", "structure": {"cell": {"a": 6.747, "b": 9.889, "c": 10.356, "alpha": 110.93, "beta": 102.63, "gamma": 104.68}, "sites": [["Co", "2i", 0.0885, 0.3822, 0.3946], ["C", "2i", -0.0072, 0.2959, 0.0636], ["C", "2i", 0.097, 0.8055, 0.0869], ["C", "2i", 0.1647, 0.8989, 0.8774], ["C", "2i", 0.1568, 0.866, 0.5201], ["C", "2i", 0.2029, 0.9426, 0.7654], ["C", "2i", 0.2202, 0.9588, 0.1317], ["C", "2i", 0.2581, 0.01, 0.0259], ["C", "2i", 0.2785, 0.017, 0.5474], ["C", "2i", 0.3275, 0.098, 0.8035], ["C", "2i", 0.3632, 0.1337, 0.6887], ["C", "2i", 0.383, 0.1666, 0.0614], ["C", "2i", 0.4141, 0.2093, 0.9539], ["N", "2i", 0.0387, 0.7492, 0.8339], ["N", "2i", 0.1179, 0.8293, 0.6257], ["N", "2i", 0.1548, 0.5125, 0.6176], ["N", "2i", 0.2, 0.4747, 0.7147], ["N", "2i", 0.2414, 0.4394, 0.8093], ["N", "2i", 0.3049, 0.5656, 0.3788], ["N", "2i", 0.3473, 0.2974, 0.4392], ["N", "2i", 0.4794, 0.6323, 0.4699], ["H", "2i", 0.0618, 0.7608, 0.1641], ["H", "2i", 0.0969, 0.416, 0.1028], ["H", "2i", 0.0892, 0.7727, 0.4098], ["H", "2i", 0.2878, 0.0426, 0.2466], ["H", "2i", 0.3026, 0.0412, 0.4569], ["H", "2i", 0.4502, 0.2508, 0.1762], ["H", "2i", 0.458, 0.2518, 0.7135], ["H", "2i", 0.5058, 0.3288, 0.9811]], "relaxed_in": "r²SCAN+rVV10", "starting_structure": "a measured one from the Crystallography Open Database"}, "values": {"refractive_index_at_long_wavelengths": 1.96, "electronic_permittivity": 3.84, "refractive_index_at_589_nm": 2.05, "refractive_index_at_589_nm_by_polarisation": {"at 28° from a": 1.7, "at 51° from b": 2.12, "at 11° from c": 2.28}, "birefringence_at_long_wavelengths": 0.518, "birefringence_at_589_nm": 0.583, "abbe_number": 12, "onset_of_direct_absorption_at_1_per_μm_eV": 2.87, "onset_above_band_gap_eV": 0.05, "onset_of_direct_absorption_at_10_per_μm_eV": 4.25, "direct_absorption_at_589_nm_per_μm": 0, "efficiency_of_an_ideal_solar_cell_0.5_μm_thick_by_direct_absorption_percent": 5.4}, "ground_state": {"method": "r²SCAN+rVV10", "program": "dft", "energy_above_hull_meV_per_atom": 274, "magnetic_order": "antiferromagnetic"}, "notes_on_the_results": {"notes": ["Every transition is moved up by 1.42 eV, which makes the least direct gap 2.83 eV, as in HSE06. That is also its band gap, to within 0.02 eV.", "The transition across r²SCAN+rVV10's least direct gap is forbidden or nearly so: its Kane energy 2|p|²/m is under 0.01 eV. The first transition at that point whose mean Kane energy is 1 eV or more lies 1.95 eV higher.", "Some polarisation reaches 1 per μm at 2.84 eV, and at 3.02 eV all of them do, a spread of 0.18 eV. The first polarisation lies at 54° from b and the last at 12° from c, 88° apart. In between, the strongest absorption falls back to 0.91 per μm, at 2.92 eV.", "Up to 10 eV, the mean ε₂, smoothed by 0.1 eV, has peaks of 0.83 at 3.2 eV, 7.1 at 5.3 eV and 3.9 at 6.6 eV.", "Sunlight (AM1.5G) offers 2.9 mA/cm² above the band gap of 2.82 eV, of which a film 500 nm thick on a mirror, with no reflection at its front, absorbs 2.3. With only the radiative loss of a perfect absorber with that gap, a film's efficiency would be 5.4%. That is as uncertain as the absorption near the edge.", "The shift exceeds the gap that it corrects, so the strength of the absorption near the edge is uncertain. Where that absorption is strong, the index is uncertain too, even at long wavelengths. In a magnet one shift for all transitions is crude, and those within an ion's own shell, which colour many such crystals, are missing. Local fields would lower the index and the absorption most for light polarised perpendicular to its chains.", "The remaining notes are on the crystal's structure and ground state.", "Its volume ends 6% smaller than in the measured structure from which it began. The calculation leaves out thermal and zero-point expansion."]}, "run_times": {"this_property": ["HSE06 single point with band energies (116 atoms, 4 k-points, bands at 7 k-points, spin-polarised): 4.7 min on 32 vCPUs (AMD EPYC).", "r²SCAN+rVV10 single point with independent-particle optics (116 atoms, 48 k-points, 301 empty bands, k·p interpolation between the k-points, spin-polarised): 89 min on 32 vCPUs (AMD EPYC).", "r²SCAN+rVV10 single point with independent-particle optics (116 atoms, 48 k-points, 1 k-point for the optics, 158 empty bands, spin-polarised): 19 min on 16 vCPUs (AMD EPYC).", "Together these used 55 vCPU-hours."]}}